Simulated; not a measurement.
{"formula": "Pd7Cu2", "space_group": "C2/m", "property": "electric field gradients and quadrupole couplings", "method": {"name": "r²SCAN", "program": "our DFT code", "known_error": "In our tests on 74 crystals, none a known magnet or with a U, 83 quadrupole couplings lay typically 10% from the measured ones, but small ones can be far off, and in four salts with nearly degenerate d orbitals Fe's Mössbauer splittings were mostly 1.6 to 3 times too large."}, "notes": ["The gradients are for atoms at rest. Vzz is the tensor's principal value of largest size. A coupling is the size of eQVzz/h, for the isotope's tabulated quadrupole moment Q (Stone, IAEA, INDC(NDS)-0833, 2021). A site's number counts its element's sites in the structure's order.", "At Pd1, Pd2, Pd3 and Pd4, a coarser mesh of k-points may change the gradient by up to a quarter, or by 0.04 × 10²¹ V/m² where it is small.", "The gradients are those of the magnetic state, whose order, uneven filling of the orbitals or slight distortion can give a site a gradient or an asymmetry that the structure's symmetry forbids. Where it makes a site's atoms differ, the largest is given. An NQR line leaves out the hyperfine field of that order, which would split it."], "caution": "Some of these results are doubtful; see the notes after them.", "values": {"sites": {"Pd1": {"Vzz_1e21_V_per_m2": -2.3, "asymmetry": 0.84, "isotope": "105Pd", "quadrupole_coupling_size_MHz": 36.8, "highest_NQR_line_MHz": 9.98}, "Pd2": {"Vzz_1e21_V_per_m2": -1.65, "asymmetry": 0.46, "isotope": "105Pd", "quadrupole_coupling_size_MHz": 26.4, "highest_NQR_line_MHz": 7.62}, "Pd3": {"Vzz_1e21_V_per_m2": -2.07, "asymmetry": 0.5, "isotope": "105Pd", "quadrupole_coupling_size_MHz": 33.0, "highest_NQR_line_MHz": 9.47}, "Pd4": {"Vzz_1e21_V_per_m2": 1.77, "asymmetry": 0.49, "isotope": "105Pd", "quadrupole_coupling_size_MHz": 28.3, "highest_NQR_line_MHz": 8.14}, "Cu": {"Vzz_1e21_V_per_m2": 0.3, "asymmetry": 0.44, "Vzz_axis": "along a", "isotope": "63Cu", "quadrupole_coupling_size_MHz": 1.61, "highest_NQR_line_MHz": 0.833}}}, "structure": {"cell": {"a": 11.585, "b": 3.845, "c": 6.06, "beta": 108.48}, "sites": [["Pd", "2a", 0, 0, 0], ["Pd", "4i", 0.1146, 0, 0.6758], ["Pd", "4i", 0.2223, 0, 0.3224], ["Pd", "4i", 0.4454, 0, 0.6737], ["Cu", "4i", 0.3313, 0, 1]], "relaxed_in": "r²SCAN", "starting_structure": "a guess, made by putting other elements into another crystal's structure, and relaxing or resizing it with learned potentials"}, "ground_state": {"method": "r²SCAN", "program": "our DFT code", "energy_above_hull_meV_per_atom": 6, "magnetic_order": "ferromagnetic", "kind_of_order_is_decided_in_this_method": false}, "notes_on_the_results": {"notes": ["By Löwdin's projections, Cu's d orbitals hold 9.77 electrons, and dxy + dx²−y² − (dxz + dyz)/2 − dz² is 0.00, with z along the axis of Vzz. These counts move charge from anions to cations, so they compare only between sites with like neighbours, and to about 0.03 electron. A positive imbalance makes Vzz more positive, but uneven p orbitals, which aren't counted, often outweigh it.", "The gradient at Pd1, Pd2, Pd3 and Pd4 is what is left of large parts that cancel. In our repeats of gradients over 0.3 × 10²¹ V/m² that passed our other checks, our DFT code's and VASP's sizes differed by over a quarter at 3 of 36 sites of Pd and 12 of 55 of Pt.", "Where the asymmetry is near 1, Vzz's sign and axis say little.", "The remaining notes are on the crystal's structure and ground state.", "The magnetic order is undecided, since the lowest states are too close to rank with confidence. DFT often gives a metal weak moments that the real one lacks, so this one's may not be real."]}, "run_times": {"this_property": ["Our DFT code, r²SCAN single point with electric field gradients, 2 runs (9 atoms, spin-polarised): 2.1 min (1,617 k-points) and 4.0 min (3,402 k-points) on 16 vCPUs (AMD EPYC).", "Our DFT code, r²SCAN single point (9 atoms, 784 k-points, spin-polarised): 84 s on 16 vCPUs (AMD EPYC).", "Together these used 2.0 vCPU-hours."]}}